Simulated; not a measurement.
{"formula": "Mn15SnO24", "space_group": "R-3", "property": "orbital make-up of the electronic states", "method": {"name": "r²SCAN+U (U = 1.7 eV on Mn), with Löwdin's projections of the states", "program": "our DFT code", "known_error": "In our tests on eleven compounds of Cr to Ni, VASP's U, which acts on other orbitals than our DFT code's, gave the d states 1 to 9 points more of the valence edge, in one made the lowest empty state another band's, and moved the d states' centre up by up to 0.4 eV and the anion's p down by up to 0.6 in the five where those were compared, while another choice of orbitals often changes a share by 10 to 60% of itself."}, "notes": ["Our DFT code projects the states on free atoms' orbitals, made orthogonal by Löwdin's method, and our own script averages over energy, so counts and shares are approximate.", "A shell's centre is the mean energy of the middle 80% of its filled states, over all its element's atoms, and its marks are the means around their 10% and 90% points. Its count includes its share of the bonds, so a formally empty shell has one too.", "What a shell has below the lowest energy that is counted, as in the 2s bands of N, O and F, is left out, so its count can be short.", "Energies are from the Fermi level, and states are counted down to −12 eV, or −17 for Sn 5s. A shell may have gaps between its marks, so its centre is a mean and needn't be a level. Weight in a distant band can pull a mark far out, and the centre too.", "The U lowers the filled states of the shell that it acts on and raises the empty ones, so these figures depend on its size.", "Densities of states are of both spins, and are converged to about 5%, except beside narrow peaks and in dips. Those at the Fermi level are averaged over about 0.1 eV, so beside a steep edge they take in its tail.", "The rest of the states lies in shells that aren't named, such as most elements' outer s, or in no orbital, as between the atoms. Most metals' empty p shells aren't projected on, so their neighbours' counts and shares take in part of that weight.", "These states are calculated without spin–orbit coupling, which would split Sn 5p.", "The remaining notes are on the crystal's structure and ground state.", "r²SCAN+U can choose the wrong magnetic order, or give one to a crystal that really has none."], "caution": "The crystal's structure or ground state is in some doubt; see the notes after the results.", "structure": {"cell": {"a": 13.439, "c": 8.306}, "sites": [["Mn", "9d", 0.5, 0, 0.5], ["Mn", "18f", 0.0117, 0.2418, 0.5246], ["Mn", "18f", 0.0716, 0.8929, 0.1396], ["Sn", "3b", 0, 0, 0.5], ["O", "18f", 0.0047, 0.2732, 0.7942], ["O", "18f", 0.025, 0.5343, 0.2521], ["O", "18f", 0.0531, 0.8824, 0.9023], ["O", "18f", 0.066, 0.9162, 0.3697]], "relaxed_in": "r²SCAN+U (U = 1.7 eV on Mn)", "starting_structure": "a guess, made by putting other elements into another crystal's structure, and relaxing or resizing it with learned potentials"}, "values": {"filled_shells": {"Mn 3d": {"electrons_per_atom": 4.9, "centre_eV": -4.51, "lower_mark_eV": -6.9, "upper_mark_eV": -2.0}, "Sn 5s": {"electrons_per_atom": 0.6, "centre_eV": -8.52, "lower_mark_eV": -9.1, "upper_mark_eV": -4.8}, "Sn 5p": {"electrons_per_atom": 0.9, "centre_eV": -6.25, "lower_mark_eV": -7.6, "upper_mark_eV": -3.3}, "O 2p": {"electrons_per_atom": 5.1, "centre_eV": -4.62, "lower_mark_eV": -6.9, "upper_mark_eV": -2.2}}, "states_at_the_fermi_level_per_eV_per_atom": 0.098, "mean_states_per_eV_per_atom_in_ranges_from_the_fermi_level": {"−1.5 to 0 eV": 0.19, "−0.3 to 0 eV": 0.085, "0 to 0.3 eV": 0.2, "0 to 1.5 eV": 0.21}, "shares_at_the_fermi_level_percent": {"Mn 3d": 54, "O 2p": 38, "the rest": 8}, "states_at_the_fermi_level_per_eV_per_atom_of_its_element": {"Mn 3d": 0.14, "Sn 5s": 0.013, "Sn 5p": 0.004, "O 2p": 0.062}}, "ground_state": {"method": "r²SCAN+U", "program": "our DFT code", "energy_above_hull_meV_per_atom": 10, "magnetic_order": "ferromagnetic", "kind_of_order_is_decided_in_this_method": false}, "notes_on_the_results": {"notes": ["Within 1.5 eV of the Fermi level the density of states, per eV and atom and averaged over about 0.1 eV, is highest (0.44) at the lower end of that range. Within 1.5 eV of the Fermi level it is lowest (0.009) at −0.80 eV.", "The remaining notes are on the crystal's structure and ground state.", "The electrons with a U may settle in several states, and this is the lowest that a search found in this cell.", "The crystal comes out as a metal with its U, which suits insulators: a U favours moments, and an order of charges or orbitals that would open a gap can be missed."]}, "run_times": {"this_property": ["Our DFT code, r²SCAN+U single point with density of states (40 atoms, 6×6×6 k-mesh, 10×10×10 k-mesh for the density of states, spin-polarised): 4.8 min on 16 vCPUs (AMD EPYC)."]}}